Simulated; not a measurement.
{"material": "amorphous SiO₂/largely crystalline HfO₂ with an oxide layer of 75% Pr and 25% Zr", "family": "dipole layers between amorphous silica and largely crystalline hafnia", "design": {"dopant": "Zr", "codopant": "Pr", "share": 75}, "added_cations_1e14_per_cm2": {"Pr": 5.44, "Zr": 1.81}, "method": "Learned potentials made this structure. NEP89 quenched the two films, and PET-MAD relaxed them, and then, with every mass set to 25 u, melted the middle of the stack at 5000 K, held it at 3200 K for 4.5 ps, cooled it to 1400 K in 9 ps and then to 100 K, and relaxed it. r²SCAN in our DFT code at 500 eV (PAW, Γ point, dipole correction) then relaxed it for up to 12 steps, towards 0.12 eV/Å. Atoms tagged 0 stayed where the potentials put them, and those tagged 2 moved as one body. The undoped stacks' and crystalline oxides' values were calculated beforehand in our DFT code, with the same PAW files. A threshold shift is the vacuum step of a blank, which is the same stack with a layer of HfO₂, less this stack's. The learned potential is poor for open 4f shells, so it melted La in place of Pr, and only the DFT relaxation tells the two apart. There Pr is trivalent, with its 4f electrons held in the core, so their levels are left out of the gap.", "check_against_measurements": "This method missed its check: for six elements, differences between mean shifts were 0.32 V off, where 0.25 was allowed and predicting no change gives 0.44. That supports a large change's direction, and not its size. The other quantities are unchecked. No measured shift was compared for Pr. No measured shift was compared for Zr.", "limits": "There is no silicon channel, gate metal or fixed charge, and the layer was put at the interface by hand. The potentials have no explicit long-range electrostatics. PET-MAD's energies favour large dipoles more than r²SCAN's do, so it probably exaggerates differences between layers. The slab's free faces can set its gap. The melt's height is fixed by an assumed volume for each oxide, which the added thickness mostly repeats.", "note": "This is one small glass. Its step scatters from glass to glass by 0.6 to 1.2 V, depending on the layer, so only the mean of many is a prediction. A state's shares are as our DFT code divides it among the atoms, and another division would give other shares.", "caution": "Some of these results are doubtful; see the notes after them.", "zero_of_the_shifts": "The blank only adds HfO₂ to HfO₂, which should shift nothing, yet its vacuum step lies 0.26 ± 0.05 V from that of the stack with no layer, for an unknown cause. So the zero of these shifts is unsure by about that much, and those from the blank were mostly more negative than the measured ones.", "threshold_shift_of_all_cells_V": {"mean": -0.411, "standard_error": 0.062, "cells": 128, "mean_from_the_stack_with_no_layer": -0.146}, "r2SCAN": {"vacuum_step_hafnia_less_silica_eV": 0.356, "slab_gap_eV": 2.366, "highest_filled_state_shares": {"Si": 0.05, "O": 0.95, "Hf": 0.0, "Pr": 0.01, "Zr": 0.0}, "lowest_empty_state_shares": {"Si": 0.49, "O": 0.51, "Hf": 0.0, "Pr": 0.0, "Zr": 0.0}, "threshold_shift_V": -1.983, "largest_force_left_eV_per_angstrom": 0.06, "dopants": {"Pr": {"effective_coordination_number": 5.83, "oxygen_bond_angstrom": 2.405, "share_of_its_oxygens_on_Si": 0.42, "share_of_its_oxygens_on_Hf": 0.58}, "Zr": {"effective_coordination_number": 5.71, "oxygen_bond_angstrom": 2.083, "share_of_its_oxygens_on_Si": 0.4, "share_of_its_oxygens_on_Hf": 0.5}}, "Si_O_Si_bridges": 41, "oxygens_on_one_Si": 13, "O_O_bonds": 0}, "structure_from_the_learned_potentials": {"cell_angstrom": [10.5, 10.5, 29.0], "elements": "Si Si O O Si O O Si O Si Si Si O O O O Si Si O O O O Si O O O O O Si O Si O O O O O Si O Si O Si O O O O O O O O O Si O Si Si Si Si O Si O O O O O Si Si O O O O O O Si O O O O O O Hf O O O O O Hf O O Hf O Hf O O Hf O O O Hf Hf O Hf Hf O O Hf O O O O Hf Hf O Hf Hf Hf O O O O Hf O O O O O O O Hf O Hf Hf O O Hf O O O O Hf Hf Hf O Hf O O O Pr Zr Pr Pr O O Zr O O Pr Pr O Pr O O O O O O O", "tags": "100111101110010111010010101001011010100111000111111010001110000100111010112212212112222221111121121222211212222121211112221111112122212121211122111111111111111111111", "positions_angstrom": [[9.951, 5.754, 15.034], [10.06, 7.42, 6.133], [2.42, 7.739, 7.272], [3.979, 8.26, 9.577], [1.239, 0.984, 14.744], [10.159, 3.483, 8.718], [7.982, 5.701, 18.301], [6.4, 3.985, 6.68], [5.925, 0.077, 10.712], [2.464, 0.844, 12.086], [8.537, 1.273, 11.769], [7.18, 6.887, 5.827], [9.618, 8.591, 7.185], [3.681, 10.244, 12.098], [2.889, 2.609, 8.196], [0.377, 9.443, 9.594], [8.788, 4.258, 8.804], [7.861, 6.61, 10.764], [6.654, 5.325, 5.737], [0.553, 2.495, 14.544], [2.307, 5.9, 5.476], [6.117, 7.909, 5.096], [3.694, 4.783, 11.19], [0.992, 3.598, 6.67], [4.253, 4.126, 9.791], [8.722, 7.001, 5.267], [9.152, 4.458, 14.223], [6.251, 1.048, 8.244], [8.091, 9.01, 7.55], [2.145, 4.721, 11.506], [3.432, 8.661, 8.122], [1.916, 0.778, 10.52], [0.6, 8.425, 12.046], [0.709, 1.144, 8.117], [7.475, 6.157, 12.247], [4.889, 4.062, 7.249], [9.525, 2.868, 14.074], [2.571, 5.163, 7.95], [4.986, 8.916, 5.721], [4.086, 6.336, 11.087], [1.473, 0.055, 9.127], [8.935, 7.821, 10.655], [0.806, 8.001, 5.229], [0.138, 6.085, 6.894], [6.625, 2.439, 6.099], [5.84, 9.945, 13.554], [7.225, 1.418, 12.679], [8.421, 2.096, 14.926], [8.02, 1.587, 10.194], [8.586, 5.298, 9.962], [5.034, 7.44, 10.509], [2.778, 10.134, 8.115], [10.064, 8.986, 10.998], [1.266, 2.675, 8.005], [3.678, 4.028, 8.316], [6.469, 0.862, 6.619], [6.467, 6.931, 9.918], [5.254, 9.921, 12.054], [9.494, 2.44, 12.453], [7.447, 4.266, 7.879], [7.717, 10.283, 6.563], [4.834, 8.659, 7.328], [3.55, 8.438, 5.035], [6.993, 0.452, 9.559], [1.484, 5.181, 6.724], [7.299, 7.582, 7.313], [2.796, 2.272, 12.598], [7.798, 9.627, 9.026], [9.246, 10.312, 11.612], [5.354, 0.035, 5.694], [5.444, 8.319, 11.813], [2.321, 7.546, 5.657], [2.776, 9.638, 18.307], [0.129, 5.036, 16.285], [3.738, 4.281, 23.914], [6.183, 7.775, 23.962], [10.444, 0.732, 20.212], [6.502, 6.023, 22.15], [7.619, 0.775, 22.43], [0.178, 9.507, 18.321], [3.782, 6.02, 21.954], [5.324, 5.617, 18.004], [2.598, 7.772, 20.21], [9.036, 9.523, 21.953], [7.62, 4.274, 22.436], [8.99, 7.776, 23.91], [3.736, 0.776, 23.905], [2.371, 7.772, 22.431], [6.178, 0.771, 23.955], [1.659, 7.891, 18.174], [2.629, 0.817, 20.35], [5.539, 9.612, 18.466], [9.181, 9.632, 19.808], [5.323, 2.656, 18.127], [8.984, 0.777, 23.906], [0.938, 8.072, 16.261], [9.636, 9.108, 16.367], [10.284, 6.023, 23.539], [8.229, 7.822, 20.215], [2.371, 4.274, 22.436], [5.036, 9.521, 23.533], [6.501, 2.525, 22.147], [1.256, 9.524, 22.152], [6.657, 4.201, 18.746], [2.827, 2.177, 18.159], [6.182, 4.27, 23.965], [5.469, 7.703, 16.039], [9.03, 2.528, 21.953], [5.033, 6.022, 23.541], [2.368, 0.775, 22.434], [3.781, 2.531, 21.955], [9.214, 5.905, 19.851], [7.623, 7.773, 22.435], [3.974, 2.582, 19.845], [1.252, 6.023, 22.144], [0.566, 6.127, 13.93], [5.136, 7.628, 19.935], [5.198, 4.279, 20.155], [9.351, 2.49, 19.772], [8.988, 4.281, 23.911], [3.784, 9.521, 21.949], [1.251, 2.524, 22.144], [3.281, 6.419, 14.532], [10.353, 4.23, 19.795], [2.669, 4.291, 20.169], [5.427, 2.346, 14.65], [1.405, 0.72, 18.743], [8.228, 9.682, 17.95], [10.283, 9.523, 23.54], [3.985, 5.995, 19.754], [0.933, 7.771, 23.961], [0.927, 0.775, 23.963], [5.033, 2.524, 23.54], [0.173, 6.842, 18.933], [0.931, 4.271, 23.962], [7.88, 4.211, 20.379], [3.74, 7.774, 23.904], [4.116, 9.472, 19.852], [10.282, 2.524, 23.538], [4.48, 5.926, 16.034], [5.153, 0.917, 20.047], [6.529, 0.852, 18.512], [6.507, 9.522, 22.142], [9.03, 6.025, 21.953], [0.15, 2.19, 18.172], [1.363, 4.235, 17.942], [4.259, 2.146, 16.288], [2.314, 4.258, 13.73], [1.784, 8.05, 13.909], [0.177, 0.059, 15.532], [8.037, 9.563, 15.177], [6.891, 0.766, 14.748], [6.055, 5.394, 14.929], [2.914, 6.318, 17.904], [6.847, 7.648, 14.182], [6.564, 3.931, 13.295], [8.998, 7.077, 15.4], [6.646, 7.711, 18.055], [5.95, 0.77, 16.537], [1.456, 0.229, 13.29], [7.858, 2.531, 18.386], [4.556, 4.257, 12.443], [7.872, 0.652, 20.205], [3.545, 4.014, 16.054], [2.622, 1.178, 15.531]]}, "structure_after_r2SCAN": {"cell_angstrom": [10.5, 10.5, 29.0], "elements": "Si Si O O Si O O Si O Si Si Si O O O O Si Si O O O O Si O O O O O Si O Si O O O O O Si O Si O Si O O O O O O O O O Si O Si Si Si Si O Si O O O O O Si Si O O O O O O Si O O O O O O Hf O O O O O Hf O O Hf O Hf O O Hf O O O Hf Hf O Hf Hf O O Hf O O O O Hf Hf O Hf Hf Hf O O O O Hf O O O O O O O Hf O Hf Hf O O Hf O O O O Hf Hf Hf O Hf O O O Pr Zr Pr Pr O O Zr O O Pr Pr O Pr O O O O O O O", "tags": "100111101110010111010010101001011010100111000111111010001110000100111010112212212112222221111121121222211212222121211112221111112122212121211122111111111111111111111", "positions_angstrom": [[10.208, 5.551, 14.79], [10.06, 7.42, 6.133], [2.42, 7.739, 7.272], [3.989, 8.142, 9.536], [1.391, 0.765, 14.648], [10.198, 3.431, 8.694], [8.337, 5.314, 17.972], [6.4, 3.985, 6.68], [5.911, 0.107, 10.678], [2.544, 0.65, 12.043], [8.701, 1.154, 11.644], [7.18, 6.887, 5.827], [9.618, 8.591, 7.185], [3.715, 9.985, 12.003], [2.889, 2.609, 8.196], [0.384, 9.37, 9.444], [8.814, 4.187, 8.771], [7.889, 6.517, 10.666], [6.654, 5.325, 5.737], [0.747, 2.286, 14.401], [2.307, 5.9, 5.476], [6.117, 7.909, 5.096], [3.795, 4.697, 11.182], [0.992, 3.598, 6.67], [4.362, 4.166, 9.732], [8.722, 7.001, 5.267], [9.345, 4.268, 14.045], [6.251, 1.048, 8.244], [8.091, 9.01, 7.55], [2.25, 4.527, 11.42], [3.432, 8.661, 8.122], [1.929, 0.671, 10.505], [0.712, 8.249, 11.802], [0.709, 1.144, 8.117], [7.545, 6.029, 12.142], [4.889, 4.062, 7.249], [9.726, 2.681, 13.936], [2.571, 5.163, 7.95], [4.986, 8.916, 5.721], [4.119, 6.29, 11.162], [1.463, 0.026, 9.096], [8.925, 7.754, 10.52], [0.806, 8.001, 5.229], [0.138, 6.085, 6.894], [6.625, 2.439, 6.099], [5.93, 9.796, 13.457], [7.401, 1.262, 12.559], [8.639, 1.899, 14.785], [8.114, 1.523, 10.107], [8.669, 5.234, 9.914], [5.073, 7.316, 10.441], [2.778, 10.134, 8.115], [10.13, 8.852, 10.851], [1.266, 2.675, 8.005], [3.678, 4.028, 8.316], [6.469, 0.862, 6.619], [6.471, 6.736, 9.818], [5.319, 9.803, 11.977], [9.682, 2.292, 12.304], [7.447, 4.266, 7.879], [7.717, 10.283, 6.563], [4.834, 8.659, 7.328], [3.55, 8.438, 5.035], [7.001, 0.438, 9.545], [1.484, 5.181, 6.724], [7.299, 7.582, 7.313], [2.96, 2.034, 12.604], [7.762, 9.591, 9.018], [9.361, 10.187, 11.478], [5.354, 0.035, 5.694], [5.635, 8.243, 11.644], [2.321, 7.546, 5.657], [3.082, 9.282, 17.95], [0.604, 4.773, 15.866], [4.083, 3.904, 23.586], [6.528, 7.398, 23.633], [10.766, 0.374, 19.873], [6.848, 5.646, 21.821], [7.965, 0.398, 22.101], [0.478, 9.066, 18.082], [4.127, 5.643, 21.625], [5.652, 5.277, 17.733], [2.917, 7.416, 19.855], [9.382, 9.146, 21.624], [7.965, 3.897, 22.107], [9.336, 7.398, 23.582], [4.082, 0.399, 23.576], [2.716, 7.395, 22.103], [6.523, 0.394, 23.626], [1.966, 7.533, 17.802], [2.945, 0.422, 20.008], [5.872, 9.242, 18.228], [9.489, 9.285, 19.509], [5.617, 2.335, 17.831], [9.33, 0.4, 23.578], [1.231, 7.859, 15.886], [9.866, 8.811, 16.099], [10.63, 5.646, 23.21], [8.603, 7.436, 19.863], [2.716, 3.897, 22.107], [5.381, 9.144, 23.205], [6.847, 2.148, 21.819], [1.602, 9.147, 21.823], [6.989, 3.838, 18.43], [3.118, 1.866, 17.885], [6.527, 3.893, 23.637], [5.677, 7.457, 15.884], [9.375, 2.151, 21.625], [5.379, 5.644, 23.213], [2.713, 0.398, 22.105], [4.126, 2.154, 21.626], [9.569, 5.522, 19.518], [7.968, 7.396, 22.106], [4.298, 2.246, 19.542], [1.597, 5.645, 21.816], [0.712, 5.982, 13.604], [5.467, 7.256, 19.671], [5.546, 3.922, 19.863], [9.666, 2.118, 19.435], [9.334, 3.904, 23.583], [4.129, 9.144, 21.62], [1.596, 2.146, 21.816], [3.499, 6.173, 14.324], [10.689, 3.839, 19.513], [3.002, 3.954, 19.838], [5.721, 2.154, 14.509], [1.71, 0.357, 18.401], [8.512, 9.314, 17.644], [10.629, 9.145, 23.212], [4.323, 5.638, 19.449], [1.278, 7.394, 23.633], [1.272, 0.398, 23.634], [5.378, 2.146, 23.212], [0.575, 6.311, 18.513], [1.277, 3.894, 23.633], [8.223, 3.841, 20.044], [4.085, 7.397, 23.575], [4.399, 9.116, 19.526], [10.627, 2.147, 23.21], [4.703, 5.676, 15.828], [5.463, 0.582, 19.747], [6.805, 0.494, 18.234], [6.852, 9.145, 21.813], [9.376, 5.648, 21.624], [0.462, 1.849, 17.847], [1.671, 3.918, 17.693], [4.483, 1.858, 16.061], [2.413, 4.084, 13.696], [2.035, 7.814, 13.605], [0.341, -0.085, 15.509], [8.323, 9.326, 14.857], [7.135, 0.55, 14.581], [6.332, 5.197, 14.765], [3.253, 5.981, 17.559], [7.031, 7.459, 14.048], [6.754, 3.749, 13.148], [9.222, 6.81, 15.258], [6.968, 7.314, 17.851], [6.114, 0.406, 16.288], [1.525, -0.016, 13.198], [8.158, 2.153, 18.058], [4.692, 4.108, 12.366], [8.188, 0.299, 19.891], [3.756, 3.735, 15.809], [2.81, 0.887, 15.373]]}, "notes_on_the_results": {"known_limit": "Where our DFT code holds a lanthanide's 4f shell in the core, it uses pslibrary's PAW files with an added f projector. That projector was set by agreement with VASP, so a repeat in VASP isn't wholly independent. "}, "run_times": ["melt and quench of 2 cells with the learned potential PET-MAD, 64 runs (165 atoms): 2,134 to 5,197 s each on 4 vCPUs (AMD EPYC, Intel Xeon).", "r²SCAN relaxation in our DFT code, 128 runs (165 atoms): 143 to 984 s each on 16 vCPUs (AMD EPYC, Intel Xeon).", "HSE06 single point in our DFT code, 4 runs (165 atoms): 661 to 1,002 s each on 16 vCPUs (AMD EPYC, Intel Xeon)."]}